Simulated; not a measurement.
{"material": "amorphous SiO₂/largely crystalline HfO₂ with an oxide layer of 50% Ra and 50% Zr", "family": "dipole layers between amorphous silica and largely crystalline hafnia", "design": {"dopant": "Zr", "codopant": "Ra", "share": 50}, "added_cations_1e14_per_cm2": {"Ra": 3.63, "Zr": 3.63}, "method": "Learned potentials made this structure. NEP89 quenched the two films, and PET-MAD relaxed them, and then, with every mass set to 25 u, melted the middle of the stack at 5000 K, held it at 3200 K for 4.5 ps, cooled it to 1400 K in 9 ps and then to 100 K, and relaxed it. r²SCAN at 500 eV (PAW, Γ point, dipole correction) then relaxed it for up to 12 steps, towards 0.12 eV/Å. Atoms tagged 0 stayed where the potentials put them, and those tagged 2 moved as one body. The undoped stacks' and crystalline oxides' values were calculated beforehand in the DFT code, with the same PAW files. A threshold shift is the vacuum step of a blank, which is the same stack with a layer of HfO₂, less this stack's.", "check_against_measurements": "This method missed its check: for six elements, differences between mean shifts were 0.32 V off, where 0.25 was allowed and predicting no change gives 0.44. That supports a large change's direction, and not its size. The other quantities are unchecked. No measured shift was compared for Ra. No measured shift was compared for Zr.", "limits": "There is no silicon channel, gate metal or fixed charge, and the layer was put at the interface by hand. The potentials have no explicit long-range electrostatics. PET-MAD's energies favour large dipoles more than r²SCAN's do, so it probably exaggerates differences between layers. The slab's free faces can set its gap. The melt's height is fixed by an assumed volume for each oxide, which the added thickness mostly repeats.", "note": "This is one small glass. Its step scatters from glass to glass by 0.6 to 1.2 V, depending on the layer, so only the mean of many is a prediction. A state's shares are as the DFT code divides it among the atoms, and another division would give other shares.", "zero_of_the_shifts": "The blank only adds HfO₂ to HfO₂, which should shift nothing, yet its vacuum step lies 0.26 ± 0.05 V from that of the stack with no layer, for an unknown cause. So the zero of these shifts is unsure by about that much, and those from the blank were mostly more negative than the measured ones.", "threshold_shift_of_all_cells_V": {"mean": -0.737, "standard_error": 0.071, "cells": 128, "mean_from_the_stack_with_no_layer": -0.472}, "r2SCAN": {"vacuum_step_hafnia_less_silica_eV": -0.265, "slab_gap_eV": 3.456, "highest_filled_state_shares": {"O": 0.95, "Si": 0.0, "Hf": 0.05, "Ra": 0.0, "Zr": 0.0}, "lowest_empty_state_shares": {"O": 0.38, "Si": 0.02, "Hf": 0.12, "Ra": 0.02, "Zr": 0.47}, "threshold_shift_V": -0.79, "largest_force_left_eV_per_angstrom": 0.058, "dopants": {"Ra": {"effective_coordination_number": 6.41, "oxygen_bond_angstrom": 2.829, "share_of_its_oxygens_on_Si": 0.22, "share_of_its_oxygens_on_Hf": 0.7}, "Zr": {"effective_coordination_number": 4.81, "oxygen_bond_angstrom": 2.046, "share_of_its_oxygens_on_Si": 0.29, "share_of_its_oxygens_on_Hf": 0.59}}, "Si_O_Si_bridges": 44, "oxygens_on_one_Si": 8, "O_O_bonds": 0}, "structure_from_the_learned_potentials": {"cell_angstrom": [10.5, 10.5, 30.0], "elements": "O Si O O O Si Si Si Si O O Si O O Si O O Si O O O Si O O O O O Si Si Si O O O O O Si O Si O Si O O O Si Si O O O Si Si O O Si O Si O O O O O O Si O O Si O O O O O O Si Hf O O Hf O Hf O Hf O O Hf O Hf O O O O O Hf Hf Hf O O Hf O O O Hf O Hf O Hf O O O O Hf Hf Hf Hf O Hf O O O Hf O O O O O Hf O Hf O O O O Hf O O O O Hf O O O O O Hf O O O O O O Ra O O Zr O O Ra O Ra Zr O O Zr Ra Zr O", "tags": "00010110100001111010110111100011010001011100000110011110100001100101011122221121112222111111222122112222111122111222211221212211111221112122221111111111111111111111", "positions_angstrom": [[9.705, 2.914, 5.484], [5.353, 4.503, 6.895], [2.316, 9.972, 6.009], [5.845, 3.812, 10.861], [0.91, 6.389, 7.825], [7.955, 4.708, 13.592], [6.064, 10.489, 11.517], [0.956, 6.766, 6.226], [2.322, 7.165, 11.836], [6.154, 0.969, 8.091], [7.594, 1.298, 5.922], [10.492, 2.656, 8.635], [0.578, 3.699, 7.539], [8.362, 8.358, 10.567], [4.737, 2.63, 11.078], [1.614, 7.186, 10.345], [2.198, 10.336, 10.559], [9.18, 1.547, 6.261], [5.254, 9.995, 10.224], [6.654, 5.392, 6.516], [0.798, 4.397, 11.829], [2.59, 9.984, 12.139], [1.204, 1.643, 9.012], [1.141, 9.724, 12.842], [9.106, 9.831, 12.735], [5.529, 1.499, 11.966], [6.788, 3.757, 14.108], [7.882, 5.614, 7.521], [3.874, 9.891, 6.546], [2.011, 6.292, 9.01], [3.26, 8.465, 12.006], [6.691, 6.228, 10.31], [5.508, 2.968, 6.378], [3.166, 5.751, 11.826], [10.183, 0.298, 5.911], [0.75, 9.684, 6.474], [4.953, 0.424, 5.843], [8.124, 6.938, 9.844], [9.308, 1.839, 7.859], [2.365, 4.471, 11.211], [10.104, 10.387, 10.308], [3.308, 3.216, 11.621], [0.666, 5.363, 5.402], [6.073, 1.426, 6.525], [3.725, 6.947, 6.708], [9.153, 5.271, 6.677], [5.13, 4.514, 8.516], [2.178, 4.768, 9.618], [9.795, 4.555, 11.031], [10.303, 4.247, 6.218], [4.221, 5.457, 6.25], [9.884, 3.369, 9.949], [1.005, 0.083, 9.478], [9.401, 5.982, 10.322], [6.299, 4.763, 9.639], [3.804, 10.355, 8.11], [0.569, 2.672, 16.509], [2.442, 7.147, 5.772], [4.506, 8.368, 6.471], [0.769, 9.697, 8.108], [0.193, 8.203, 6.008], [8.851, 9.812, 11.112], [7.58, 0.315, 11.023], [7.91, 7.113, 8.172], [4.909, 0.551, 9.059], [3.414, 0.401, 13.118], [7.689, 4.542, 8.742], [4.353, 1.922, 9.691], [3.37, 6.848, 8.304], [6.076, 9.388, 12.688], [8.647, 4.276, 12.14], [10.388, 10.197, 13.686], [0.878, 6.559, 24.159], [0.87, 2.557, 22.591], [0.878, 5.082, 22.775], [4.376, 1.305, 24.171], [9.546, 3.93, 20.993], [1.87, 4.382, 17.242], [2.628, 5.408, 24.591], [0.757, 2.96, 20.309], [0.35, 10.047, 17.577], [8.903, 7.594, 17.105], [6.126, 3.968, 23.065], [6.128, 0.157, 24.598], [0.875, 1.302, 24.171], [7.874, 10.335, 22.777], [0.812, 4.421, 18.901], [1.205, 1.286, 19.349], [2.581, 9.752, 20.936], [2.594, 3.684, 20.868], [5.626, 6.984, 19.915], [4.371, 3.408, 19.958], [7.877, 6.558, 24.162], [4.373, 7.806, 22.584], [0.876, 10.337, 22.77], [9.842, 1.301, 17.588], [2.625, 2.599, 24.546], [7.872, 2.558, 22.586], [9.845, 9.358, 20.626], [0.21, 8.162, 16.609], [6.129, 7.848, 24.539], [7.876, 1.306, 24.17], [4.377, 10.333, 22.782], [2.626, 3.966, 23.07], [6.131, 3.806, 21.021], [8.211, 10.175, 18.227], [3.383, 3.417, 18.005], [9.41, 2.274, 19.21], [6.126, 9.22, 23.067], [9.625, 9.223, 23.056], [6.539, 1.215, 18.014], [3.308, 7.748, 17.84], [2.442, 8.313, 16.003], [4.377, 6.553, 24.166], [2.62, 7.851, 24.536], [9.619, 2.602, 24.547], [7.872, 7.808, 22.576], [1.21, 9.795, 19.496], [4.882, 5.28, 19.425], [9.627, 5.413, 24.589], [4.376, 5.082, 22.776], [8.171, 1.668, 16.662], [9.627, 7.853, 24.526], [4.365, 10.052, 20.004], [4.373, 2.554, 22.586], [2.625, 9.219, 23.062], [4.43, 6.748, 14.44], [9.273, 4.389, 14.575], [3.044, 9.801, 18.356], [6.004, 9.111, 20.948], [7.882, 9.625, 20.198], [9.628, 0.158, 24.587], [6.127, 5.406, 24.59], [1.461, 6.984, 13.206], [5.457, 1.539, 16.403], [7.798, 2.873, 20.421], [2.622, 0.156, 24.59], [7.236, 1.001, 20.247], [7.876, 5.085, 22.774], [0.879, 7.807, 22.573], [6.123, 2.599, 24.54], [9.624, 3.97, 23.07], [4.687, 1.454, 19.509], [3.204, 5.905, 16.953], [6.71, 3.125, 18.653], [10.239, 9.395, 15.064], [1.3, 7.816, 18.545], [7.535, 7.679, 19.443], [10.129, 6.505, 20.216], [5.761, 9.798, 18.391], [6.536, 8.663, 15.45], [0.345, 3.266, 14.575], [2.06, 4.262, 14.981], [10.457, 1.344, 13.99], [7.11, 1.2, 14.346], [7.441, 6.266, 13.616], [3.108, 0.596, 15.87], [7.127, 8.448, 17.379], [3.939, 7.894, 19.765], [0.771, 6.245, 16.17], [2.415, 6.489, 14.904], [5.676, 4.512, 16.56], [6.034, 7.687, 13.835], [5.496, 7.234, 17.803]]}, "structure_after_r2SCAN": {"cell_angstrom": [10.5, 10.5, 30.0], "elements": "O Si O O O Si Si Si Si O O Si O O Si O O Si O O O Si O O O O O Si Si Si O O O O O Si O Si O Si O O O Si Si O O O Si Si O O Si O Si O O O O O O Si O O Si O O O O O O Si Hf O O Hf O Hf O Hf O O Hf O Hf O O O O O Hf Hf Hf O O Hf O O O Hf O Hf O Hf O O O O Hf Hf Hf Hf O Hf O O O Hf O O O O O Hf O Hf O O O O Hf O O O O Hf O O O O O Hf O O O O O O Ra O O Zr O O Ra O Ra Zr O O Zr Ra Zr O", "tags": "00010110100001111010110111100011010001011100000110011110100001100101011122221121112222111111222122112222111122111222211221212211111221112122221111111111111111111111", "positions_angstrom": [[9.705, 2.914, 5.484], [5.353, 4.503, 6.895], [2.316, 9.972, 6.009], [5.836, 3.818, 10.854], [0.91, 6.389, 7.825], [8.099, 4.779, 13.562], [6.085, 10.52, 11.495], [0.956, 6.766, 6.226], [2.375, 7.188, 11.792], [6.154, 0.969, 8.091], [7.594, 1.298, 5.922], [10.492, 2.656, 8.635], [0.578, 3.699, 7.539], [8.368, 8.379, 10.552], [4.738, 2.63, 11.075], [1.623, 7.195, 10.323], [2.245, 10.307, 10.455], [9.18, 1.547, 6.261], [5.274, 9.999, 10.212], [6.654, 5.392, 6.516], [0.83, 4.42, 11.797], [2.607, 9.977, 12.039], [1.204, 1.643, 9.012], [1.137, 9.668, 12.657], [9.12, 9.884, 12.695], [5.548, 1.518, 11.954], [6.925, 3.866, 14.099], [7.882, 5.614, 7.521], [3.874, 9.891, 6.546], [2.011, 6.292, 9.01], [3.324, 8.481, 11.924], [6.715, 6.231, 10.307], [5.508, 2.968, 6.378], [3.222, 5.772, 11.751], [10.183, 0.298, 5.911], [0.75, 9.684, 6.474], [4.953, 0.424, 5.843], [8.143, 6.954, 9.84], [9.308, 1.839, 7.859], [2.396, 4.491, 11.188], [10.105, 10.413, 10.276], [3.312, 3.227, 11.61], [0.666, 5.363, 5.402], [6.073, 1.426, 6.525], [3.725, 6.947, 6.708], [9.153, 5.271, 6.677], [5.13, 4.514, 8.516], [2.184, 4.766, 9.592], [9.828, 4.586, 11.001], [10.303, 4.247, 6.218], [4.221, 5.457, 6.25], [9.902, 3.385, 9.935], [1.008, 0.085, 9.462], [9.441, 6.011, 10.28], [6.304, 4.769, 9.644], [3.804, 10.355, 8.11], [0.704, 2.729, 16.364], [2.442, 7.147, 5.772], [4.506, 8.368, 6.471], [0.769, 9.697, 8.108], [0.193, 8.203, 6.008], [8.851, 9.844, 11.085], [7.592, 0.355, 10.964], [7.91, 7.113, 8.172], [4.909, 0.551, 9.059], [3.366, 0.461, 12.99], [7.689, 4.542, 8.742], [4.349, 1.919, 9.687], [3.37, 6.848, 8.304], [6.13, 9.445, 12.67], [8.664, 4.308, 12.07], [10.466, 10.212, 13.582], [0.998, 6.686, 23.992], [0.99, 2.684, 22.424], [0.998, 5.209, 22.608], [4.496, 1.432, 24.004], [9.662, 4.054, 20.83], [1.964, 4.442, 17.111], [2.748, 5.536, 24.424], [0.865, 3.078, 20.152], [0.553, 10.141, 17.395], [9.094, 7.638, 17.063], [6.246, 4.095, 22.898], [6.248, 0.284, 24.43], [0.995, 1.429, 24.004], [7.994, 10.463, 22.61], [0.934, 4.542, 18.765], [1.26, 1.362, 19.228], [2.714, 9.871, 20.775], [2.712, 3.778, 20.716], [5.734, 7.075, 19.762], [4.486, 3.506, 19.8], [7.997, 6.685, 23.995], [4.493, 7.933, 22.416], [0.996, 10.464, 22.602], [9.984, 1.363, 17.472], [2.745, 2.726, 24.378], [7.992, 2.686, 22.418], [9.977, 9.47, 20.485], [0.372, 8.206, 16.5], [6.249, 7.975, 24.372], [7.996, 1.434, 24.002], [4.497, 10.46, 22.615], [2.746, 4.094, 22.902], [6.252, 3.94, 20.859], [8.42, 10.229, 18.102], [3.467, 3.475, 17.88], [9.525, 2.395, 19.05], [6.246, 9.347, 22.9], [9.746, 9.35, 22.888], [6.68, 1.322, 17.849], [3.432, 7.83, 17.71], [2.576, 8.364, 15.862], [4.497, 6.68, 23.999], [2.74, 7.978, 24.369], [9.739, 2.73, 24.38], [7.992, 7.935, 22.409], [1.344, 9.876, 19.343], [4.969, 5.389, 19.267], [9.748, 5.54, 24.422], [4.496, 5.209, 22.609], [8.318, 1.72, 16.546], [9.747, 7.981, 24.359], [4.505, 10.155, 19.85], [4.493, 2.682, 22.419], [2.745, 9.346, 22.894], [4.615, 6.792, 14.378], [9.475, 4.449, 14.443], [3.217, 9.891, 18.195], [6.126, 9.221, 20.806], [8.008, 9.73, 20.061], [9.748, 0.286, 24.42], [6.247, 5.534, 24.423], [1.534, 7.0, 13.153], [5.572, 1.58, 16.281], [7.912, 2.986, 20.252], [2.742, 0.284, 24.423], [7.397, 1.11, 20.093], [7.996, 5.213, 22.607], [0.999, 7.935, 22.406], [6.243, 2.726, 24.373], [9.745, 4.097, 22.903], [4.832, 1.553, 19.396], [3.318, 5.972, 16.841], [6.818, 3.228, 18.5], [10.343, 9.4, 14.946], [1.444, 7.907, 18.407], [7.659, 7.754, 19.34], [10.187, 6.628, 20.102], [5.99, 9.885, 18.313], [6.755, 8.748, 15.362], [0.514, 3.297, 14.418], [2.201, 4.312, 14.835], [10.57, 1.352, 13.859], [7.284, 1.281, 14.234], [7.657, 6.355, 13.567], [3.153, 0.689, 15.772], [7.318, 8.513, 17.296], [4.055, 7.992, 19.629], [0.916, 6.288, 16.047], [2.579, 6.531, 14.819], [5.715, 4.624, 16.46], [6.22, 7.738, 13.796], [5.632, 7.349, 17.665]]}, "run_times": ["melt and quench of 2 cells with the learned potential PET-MAD, 64 runs (164 atoms): 1,951 to 5,797 s each on 4 vCPUs (AMD EPYC, Intel Xeon).", "r²SCAN relaxation, 128 runs (164 atoms): 260 to 1,866 s each on 16 vCPUs (AMD EPYC, Intel Xeon).", "HSE06 single point, 4 runs (164 atoms): 632 to 1,075 s each on 16 vCPUs (AMD EPYC, Intel Xeon)."]}